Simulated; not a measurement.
{"material": "amorphous SiO₂/largely crystalline HfO₂ with an oxide layer of 75% Ba and 25% Dy", "family": "dipole layers between amorphous silica and largely crystalline hafnia", "design": {"dopant": "Ba", "codopant": "Dy", "share": 25}, "added_cations_1e14_per_cm2": {"Ba": 5.44, "Dy": 1.81}, "method": "Learned potentials made this structure. NEP89 quenched the two films, and PET-MAD relaxed them, and then, with every mass set to 25 u, melted the middle of the stack at 5000 K, held it at 3200 K for 4.5 ps, cooled it to 1400 K in 9 ps and then to 100 K, and relaxed it. r²SCAN in our DFT code at 500 eV (PAW, Γ point, dipole correction) then relaxed it for up to 12 steps, towards 0.12 eV/Å. Atoms tagged 0 stayed where the potentials put them, and those tagged 2 moved as one body. The undoped stacks' and crystalline oxides' values were calculated beforehand in our DFT code, with the same PAW files. A threshold shift is the vacuum step of a blank, which is the same stack with a layer of HfO₂, less this stack's. The learned potential is poor for open 4f shells, so it melted Y in place of Dy, and only the DFT relaxation tells the two apart. There Dy is trivalent, with its 4f electrons held in the core, so their levels are left out of the gap.", "check_against_measurements": "This method missed its check: for six elements, differences between mean shifts were 0.32 V off, where 0.25 was allowed and predicting no change gives 0.44. That supports a large change's direction, and not its size. The other quantities are unchecked. No measured shift was compared for Ba. Measured with Dy alone, in other stacks: about −0.25 V from a 1 nm cap, of which an unknown share reached the interface (Van Elshocht et al., Journal of Vacuum Science and Technology B 27, 209, 2009).", "limits": "There is no silicon channel, gate metal or fixed charge, and the layer was put at the interface by hand. The potentials have no explicit long-range electrostatics. PET-MAD's energies favour large dipoles more than r²SCAN's do, so it probably exaggerates differences between layers. The slab's free faces can set its gap. The melt's height is fixed by an assumed volume for each oxide, which the added thickness mostly repeats.", "note": "This is one small glass. Its step scatters from glass to glass by 0.6 to 1.2 V, depending on the layer, so only the mean of many is a prediction. A state's shares are as our DFT code divides it among the atoms, and another division would give other shares.", "caution": "Some of these results are doubtful; see the notes after them.", "zero_of_the_shifts": "The blank only adds HfO₂ to HfO₂, which should shift nothing, yet its vacuum step lies 0.26 ± 0.05 V from that of the stack with no layer, for an unknown cause. So the zero of these shifts is unsure by about that much, and those from the blank were mostly more negative than the measured ones.", "threshold_shift_of_all_cells_V": {"mean": -1.202, "standard_error": 0.08, "cells": 128, "mean_from_the_stack_with_no_layer": -0.937}, "r2SCAN": {"vacuum_step_hafnia_less_silica_eV": 1.061, "slab_gap_eV": 3.297, "highest_filled_state_shares": {"O": 0.94, "Si": 0.0, "Hf": 0.05, "Ba": 0.0, "Dy": 0.0}, "lowest_empty_state_shares": {"O": 0.75, "Si": 0.2, "Hf": 0.0, "Ba": 0.05, "Dy": 0.0}, "threshold_shift_V": -2.151, "largest_force_left_eV_per_angstrom": 0.074, "dopants": {"Ba": {"effective_coordination_number": 4.97, "oxygen_bond_angstrom": 2.699, "share_of_its_oxygens_on_Si": 0.41, "share_of_its_oxygens_on_Hf": 0.59}, "Dy": {"effective_coordination_number": 4.59, "oxygen_bond_angstrom": 2.216, "share_of_its_oxygens_on_Si": 0.33, "share_of_its_oxygens_on_Hf": 0.67}}, "Si_O_Si_bridges": 45, "oxygens_on_one_Si": 6, "O_O_bonds": 0}, "structure_from_the_learned_potentials": {"cell_angstrom": [10.5, 10.5, 30.0], "elements": "O O O Si O O Si Si O O O O O O Si O O Si Si O O O Si O O Si Si Si Si O O O Si Si O O O O O O O O O Si O Si O O O O O O Si Si Si O Si O Si O Si O O Si O Si Si O O O O O O O Hf Hf O O O Hf O O O Hf O Hf Hf O O O O Hf O Hf O O Hf O Hf O Hf O O Hf O Hf O O O O O O Hf O O O O Hf Hf Hf O O O O O Hf O Hf O O O Hf Hf Hf O O Hf O Hf O O O O O O Ba Dy Ba Ba Ba O O O O Ba Dy O O Ba O O", "tags": "01010100010011000111100111110000001010000111001100110011100000001111001121211112211112222111111121111222212212222111221122211112121121122122112111111111111111111", "positions_angstrom": [[1.491, 1.993, 8.957], [2.043, 4.459, 10.172], [9.067, 2.102, 5.451], [5.356, 7.734, 12.006], [9.126, 8.83, 7.609], [1.202, 3.661, 12.468], [10.117, 4.784, 8.333], [3.852, 3.66, 6.62], [1.049, 8.034, 7.676], [3.947, 8.184, 12.707], [8.272, 7.332, 5.609], [5.706, 0.946, 8.178], [7.466, 2.123, 9.938], [0.337, 10.094, 9.243], [5.2, 6.271, 7.235], [8.322, 10.027, 5.414], [3.523, 3.583, 8.18], [1.217, 0.713, 9.998], [1.594, 4.978, 11.652], [6.648, 3.323, 12.104], [6.515, 8.894, 12.345], [2.605, 4.09, 5.708], [10.39, 8.672, 8.612], [2.643, 0.111, 10.499], [0.189, 1.899, 13.976], [7.723, 2.272, 11.588], [6.581, 10.198, 11.355], [0.153, 2.402, 12.488], [1.323, 4.971, 6.082], [8.034, 4.657, 5.805], [4.728, 7.453, 6.229], [4.507, 6.543, 8.682], [7.152, 0.854, 8.929], [3.943, 8.838, 6.525], [2.642, 7.673, 10.403], [4.949, 4.838, 6.53], [9.712, 4.881, 9.861], [9.481, 3.463, 7.629], [6.614, 1.457, 5.732], [8.233, 0.871, 7.71], [0.058, 4.29, 5.343], [7.244, 10.032, 9.873], [5.164, 0.409, 11.163], [3.888, 7.911, 9.398], [1.112, 4.947, 7.711], [1.286, 8.006, 6.063], [0.505, 1.287, 11.334], [3.628, 2.467, 10.577], [4.82, 10.1, 6.098], [6.773, 6.34, 7.496], [8.263, 6.406, 11.458], [10.008, 7.642, 9.811], [9.26, 3.594, 6.012], [5.319, 1.043, 6.588], [2.638, 3.11, 9.454], [1.299, 8.376, 12.736], [3.672, 1.03, 11.425], [9.29, 6.03, 7.694], [9.034, 8.709, 5.984], [0.013, 8.662, 5.335], [8.076, 6.075, 6.612], [2.578, 8.879, 5.675], [1.52, 6.485, 5.586], [8.101, 0.973, 6.088], [5.661, 6.21, 12.304], [2.509, 7.621, 12.087], [9.638, 6.323, 10.694], [0.361, 6.032, 11.703], [3.565, 8.89, 8.104], [4.25, 2.17, 6.192], [5.167, 8.142, 10.394], [7.541, 0.743, 12.188], [6.917, 5.486, 23.959], [2.425, 7.239, 18.346], [4.204, 5.724, 24.058], [6.192, 5.656, 19.262], [8.926, 2.74, 17.705], [1.345, 10.423, 20.579], [0.041, 8.725, 18.498], [4.321, 1.821, 24.098], [8.228, 0.372, 24.1], [8.135, 6.819, 19.529], [6.751, 4.259, 20.625], [8.917, 8.824, 19.69], [9.327, 3.78, 20.225], [6.986, 7.414, 23.272], [1.422, 3.68, 22.489], [5.283, 7.436, 24.491], [0.002, 3.604, 24.078], [3.674, 10.149, 16.076], [3.497, 9.482, 18.983], [0.765, 6.57, 17.034], [0.625, 5.602, 18.941], [7.124, 3.349, 16.744], [8.166, 1.568, 21.695], [1.219, 4.816, 16.211], [9.579, 9.194, 23.894], [2.506, 7.072, 20.995], [1.546, 8.656, 19.823], [4.322, 4.916, 18.88], [8.198, 2.289, 19.664], [8.045, 8.172, 24.665], [8.332, 6.297, 22.127], [9.195, 5.223, 23.652], [5.712, 2.07, 22.665], [4.845, 9.146, 20.45], [2.735, 2.23, 23.016], [4.915, 5.511, 22.244], [8.738, 0.364, 19.155], [2.35, 5.136, 23.495], [2.999, 0.113, 24.258], [8.504, 9.127, 22.183], [6.406, 3.992, 22.51], [5.273, 7.581, 16.576], [3.456, 9.619, 21.893], [2.16, 7.642, 15.908], [10.278, 6.883, 24.138], [4.194, 9.05, 23.728], [7.43, 7.416, 16.49], [3.636, 8.508, 17.093], [4.652, 3.771, 24.573], [5.512, 0.131, 24.218], [8.04, 3.411, 23.557], [6.484, 2.756, 18.625], [10.46, 7.648, 20.771], [9.57, 5.716, 20.338], [9.489, 7.015, 16.345], [9.406, 1.916, 23.435], [2.34, 3.922, 20.689], [0.227, 0.466, 24.045], [5.467, 7.406, 19.801], [2.613, 5.592, 19.658], [6.848, 0.231, 22.592], [8.49, 0.106, 16.994], [10.211, 0.675, 16.286], [2.898, 7.464, 23.954], [1.708, 0.334, 22.525], [7.778, 8.843, 18.024], [1.314, 6.941, 22.746], [5.819, 8.885, 22.325], [0.396, 1.961, 22.032], [0.156, 5.285, 22.08], [0.856, 8.91, 22.861], [5.977, 0.233, 20.536], [8.491, 3.804, 15.227], [5.565, 0.366, 14.617], [7.106, 4.753, 13.825], [1.634, 10.248, 14.584], [3.679, 5.497, 15.127], [6.389, 5.013, 10.188], [7.318, 6.69, 14.635], [6.995, 5.434, 17.449], [3.382, 1.066, 12.967], [7.848, 9.27, 15.527], [9.14, 8.086, 13.62], [10.301, 2.941, 15.993], [7.066, 1.336, 16.327], [5.749, 3.882, 15.274], [4.275, 2.21, 19.706], [9.16, 2.889, 11.998], [2.687, 5.946, 12.396]]}, "structure_after_r2SCAN": {"cell_angstrom": [10.5, 10.5, 30.0], "elements": "O O O Si O O Si Si O O O O O O Si O O Si Si O O O Si O O Si Si Si Si O O O Si Si O O O O O O O O O Si O Si O O O O O O Si Si Si O Si O Si O Si O O Si O Si Si O O O O O O O Hf Hf O O O Hf O O O Hf O Hf Hf O O O O Hf O Hf O O Hf O Hf O Hf O O Hf O Hf O O O O O O Hf O O O O Hf Hf Hf O O O O O Hf O Hf O O O Hf Hf Hf O O Hf O Hf O O O O O O Ba Dy Ba Ba Ba O O O O Ba Dy O O Ba O O", "tags": "01010100010011000111100111110000001010000111001100110011100000001111001121211112211112222111111121111222212212222111221122211112121121122122112111111111111111111", "positions_angstrom": [[1.491, 1.993, 8.957], [2.09, 4.496, 10.15], [9.067, 2.102, 5.451], [5.372, 7.764, 11.945], [9.126, 8.83, 7.609], [1.22, 3.659, 12.386], [10.117, 4.784, 8.333], [3.852, 3.66, 6.62], [1.049, 8.034, 7.676], [3.977, 8.21, 12.672], [8.272, 7.332, 5.609], [5.706, 0.946, 8.178], [7.448, 2.139, 9.903], [0.34, 10.097, 9.228], [5.2, 6.271, 7.235], [8.322, 10.027, 5.414], [3.523, 3.583, 8.18], [1.233, 0.704, 9.994], [1.628, 5.005, 11.639], [6.663, 3.358, 12.063], [6.539, 8.903, 12.298], [2.605, 4.09, 5.708], [10.39, 8.672, 8.612], [2.672, 0.107, 10.454], [0.103, 2.003, 13.931], [7.725, 2.3, 11.555], [6.607, 10.22, 11.342], [0.141, 2.434, 12.427], [1.323, 4.971, 6.082], [8.034, 4.657, 5.805], [4.728, 7.453, 6.229], [4.507, 6.543, 8.682], [7.152, 0.854, 8.929], [3.943, 8.838, 6.525], [2.656, 7.653, 10.394], [4.949, 4.838, 6.53], [9.726, 4.89, 9.854], [9.481, 3.463, 7.629], [6.614, 1.457, 5.732], [8.233, 0.871, 7.71], [0.058, 4.29, 5.343], [7.274, 10.034, 9.86], [5.196, 0.438, 11.135], [3.889, 7.918, 9.396], [1.112, 4.947, 7.711], [1.286, 8.006, 6.063], [0.53, 1.253, 11.345], [3.638, 2.463, 10.56], [4.82, 10.1, 6.098], [6.773, 6.34, 7.496], [8.274, 6.396, 11.452], [10.006, 7.644, 9.8], [9.26, 3.594, 6.012], [5.319, 1.043, 6.588], [2.639, 3.114, 9.461], [1.314, 8.427, 12.674], [3.69, 1.024, 11.399], [9.29, 6.03, 7.694], [9.034, 8.709, 5.984], [0.013, 8.662, 5.335], [8.076, 6.075, 6.612], [2.578, 8.879, 5.675], [1.52, 6.485, 5.586], [8.101, 0.973, 6.088], [5.65, 6.225, 12.146], [2.528, 7.638, 12.085], [9.649, 6.327, 10.698], [0.387, 6.044, 11.678], [3.565, 8.89, 8.104], [4.25, 2.17, 6.192], [5.171, 8.22, 10.346], [7.569, 0.772, 12.154], [6.76, 5.634, 23.83], [2.31, 7.378, 18.226], [4.047, 5.871, 23.93], [6.04, 5.794, 19.14], [8.796, 2.844, 17.589], [1.163, 10.56, 20.446], [-0.099, 8.814, 18.34], [4.164, 1.968, 23.969], [8.071, 0.52, 23.972], [7.951, 6.941, 19.396], [6.5, 4.329, 20.466], [8.768, 8.962, 19.573], [9.102, 3.963, 20.072], [6.829, 7.562, 23.143], [1.265, 3.827, 22.36], [5.126, 7.584, 24.362], [-0.155, 3.751, 23.949], [3.504, 10.361, 16.049], [3.327, 9.645, 18.892], [0.622, 6.75, 16.954], [0.488, 5.772, 18.843], [7.014, 3.426, 16.628], [7.998, 1.722, 21.559], [1.118, 4.979, 16.169], [9.422, 9.342, 23.765], [2.332, 7.222, 20.868], [1.392, 8.803, 19.699], [4.159, 5.064, 18.67], [8.033, 2.413, 19.557], [7.888, 8.32, 24.536], [8.174, 6.444, 21.998], [9.038, 5.371, 23.523], [5.555, 2.218, 22.536], [4.692, 9.283, 20.339], [2.578, 2.378, 22.887], [4.758, 5.658, 22.115], [8.605, 0.487, 19.042], [2.193, 5.284, 23.366], [2.842, 0.26, 24.129], [8.347, 9.275, 22.054], [6.249, 4.14, 22.381], [5.143, 7.86, 16.415], [3.302, 9.789, 21.758], [2.002, 7.846, 15.821], [10.121, 7.031, 24.009], [4.037, 9.198, 23.599], [7.292, 7.539, 16.404], [3.48, 8.699, 17.018], [4.495, 3.918, 24.444], [5.355, 0.279, 24.089], [7.882, 3.558, 23.428], [6.337, 2.832, 18.458], [10.277, 7.819, 20.637], [9.419, 5.881, 20.224], [9.341, 7.107, 16.2], [9.249, 2.063, 23.306], [2.197, 4.08, 20.559], [0.07, 0.614, 23.916], [5.264, 7.534, 19.63], [2.479, 5.739, 19.532], [6.691, 0.378, 22.463], [8.41, 0.241, 16.893], [10.139, 0.815, 16.228], [2.741, 7.612, 23.825], [1.551, 0.482, 22.396], [7.634, 8.984, 17.895], [1.157, 7.089, 22.618], [5.662, 9.032, 22.196], [0.229, 2.116, 21.896], [-0.004, 5.428, 21.944], [0.699, 9.058, 22.732], [5.83, 0.359, 20.383], [8.413, 3.941, 15.121], [5.513, 0.187, 14.599], [7.002, 4.869, 13.765], [1.522, 10.356, 14.525], [3.649, 5.578, 15.362], [6.425, 4.988, 10.146], [7.126, 6.846, 14.529], [6.794, 5.579, 17.305], [3.382, 1.052, 12.932], [7.818, 9.384, 15.411], [9.157, 8.088, 13.657], [10.204, 3.079, 15.927], [6.979, 1.436, 16.149], [5.656, 3.986, 15.164], [4.139, 2.379, 19.661], [9.184, 2.912, 11.854], [2.698, 5.971, 12.408]]}, "notes_on_the_results": {"known_limit": "Where our DFT code holds a lanthanide's 4f shell in the core, it uses pslibrary's PAW files with an added f projector. That projector was set by agreement with VASP, so a repeat in VASP isn't wholly independent. "}, "run_times": ["melt and quench of 2 cells with the learned potential PET-MAD, 64 runs (161 atoms): 2,192 to 5,043 s each on 4 vCPUs (AMD EPYC, Intel Xeon).", "r²SCAN relaxation in our DFT code, 128 runs (161 atoms): 113 to 1,314 s each on 16 vCPUs (AMD EPYC, Intel Xeon).", "HSE06 single point in our DFT code, 4 runs (161 atoms): 537 to 1,134 s each on 16 vCPUs (AMD EPYC, Intel Xeon)."]}